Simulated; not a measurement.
{"subject": "A step of wet etching: the Ga–O bond of Ga(OH)₂(H₂O)–OSn(OH)₃, attacked in water by HCl, with 3 further water molecules", "context": "The cluster is a free molecule that stands for one site of an oxide of In, Ga, Zn or Sn, such as IGZO or ITO, with no lattice to hold it. A metal starts with at most four neighbours here, fewer than it has in many solids, and so may react far more easily than its film. Its levels include its uptake of water, which is taken to be fast, so they aren't like for like with a nonmetal's. It can take up only the case's own few waters, which it shares with any second metal, so it may still have too few. The etchant is met in hydrochloric acid and the SC-2 clean. Clusters and etchants are crossed systematically, so this needn't be a workable etch, and one step's rate isn't a film's etch rate.", "cluster_smiles": "[OH][Sn]([OH])([OH])[O:2][Ga:1]([OH])([OH])<-[OH2]", "etchant_smiles": "[ClH:3]", "numbered_atoms": "1 is the centre, 2 leaves it, and 3 or an atom like it attacks. Protons on N, O, S and halogens are free to move, so the names are of the starting forms.", "total_charge": 0, "method": {"search": "A learned potential (OrbMol-v2), with a correction for the solvent that we fitted to DFT, searched at random for the complexes, intermediates and saddles, with protons passing directly or by way of the other molecules. It kept only paths on which the named etchant breaks the named bond, though a water may bind the centre too, and which leave the cluster's other bonds whole. So an attack by another of the molecules, on another bond or on a capping group may be faster. It also left out structures with a further bridge to a metal, which can be much lower. Most of that search ran on a quicker network that we taught to copy the potential, which then refined the lowest. A second search tried more of the waters on each metal, and other ways of sharing them and their protons, at the minima and saddles of the likelier paths, and a third did so again at those that then seemed to decide the barrier. DFT converged those that seemed clearly lower, and ωB97M-V chose among them. B3LYP-D4 binds each of a metal's ligands about 10 kJ/mol more weakly than ωB97M-V. That, and its liking for H₃O⁺, were then allowed for in choosing those forms, the paths and the side wells. All structures are closed shells, so no path by way of radicals, or of the solid's own electrons and holes, was searched.", "structures_and_vibrations": "B3LYP-D4 in PySCF, in a C-PCM continuum of water with SMD's radii (but at least 2 Å for metals), then converged the lowest candidates, followed each saddle downhill to both its ends by relaxations in short steps, and gave the vibrations, by differences of its forces. Its basis is def2-SVP on H to F, and def2-TZVP on heavier atoms without the main groups' f functions, with diffuse functions on N, chalcogens and halogens. Every structure, vibration and energy here is from DFT or beyond. ", "energies": "Final energies are single points by PySCF, in the def2-TZVPD basis with density fitting, in SMD's continuum of water at 25 °C, with SMD18's radii for Br and I and at least 2 Å for each metal. Elements past Kr have def2's scalar-relativistic core potentials, and there is no other relativity, no spin–orbit coupling and no counterpoise correction. The second continuum is C-PCM, with 1.2 times the van der Waals radii (1.32 Å for H, and at least 2.4 Å for metals) and no surface tensions. The values in a vacuum are on the same structures. There most ions with two or more negative charges don't bind their last electrons, which only the basis holds in. CCSD(T) is a composite estimate of its basis limit in a vacuum, with ωB97M-V's solvation energy added: Hartree–Fock in quadruple zeta, MP2's correlation extrapolated from triple and quadruple zeta (both by PySCF), and Psi4's DLPNO-CCSD(T) less its local MP2 in triple zeta, with its normal cut-offs, but for a tight one on pairs and looser ones on triples. The bases are jun-cc-pV(n+d)Z for H, B to F and Al to Cl, cc-pwCVnZ for the d block, and aug-cc-pwCVnZ less its highest diffuse shell for the heavier p block, with core potentials from Cu on. The d block's outer cores and the heavier p block's d shells are correlated, and other cores are frozen. On 14 small reactions of ours, the local approximation was 0.014 eV (0.6% of their mean size) from canonical CCSD(T) on average, and at most 0.04 eV (3%), and bound every complex a little too weakly. ωB97M-V was repeated in def2-QZVPPD, as a check of the basis. Psi4 repeated ωB97M-V as a second code, with PCMSolver's IEF-PCM on the same spheres, in the median of five tilings. It began from PySCF's orbitals in a small basis, and took from PySCF SMD's surface tensions and any core potentials' integrals.", "charges_and_bond_orders": "Charges, Wiberg's bond orders (both in intrinsic atomic orbitals) and frontier levels are ωB97M-V's in SMD. Atoms are numbered by their lines in that point's own structure, and angles are in degrees.", "free_energies": "A free energy adds to each method's energy the zero-point and thermal terms of a rigid rotor and harmonic oscillator, with Grimme's free-rotor entropy for soft modes, at 1 mol/L. Each state is the lowest arrangement that was found for it, with no symmetry number or entropy of conformers, so values are for one bond. Changes of conformer and of hydrogen bonds, the moves of protons away from an intermediate's centre or within the reactants' and products' complexes, and a metal's uptake of water are all taken to be fast.", "barriers_and_rates": "The barrier is the largest rise in free energy along the path, from the separate reactants, their complex, or any intermediate that is reached before that rise's top. B3LYP-D4, with estimated thermal terms, judges which minima off the path are so reached. But where such a minimum seemed deep enough to raise the barrier, and its way in lay within about 30 kJ/mol of that top, ωB97M-V at 25 °C settles it for all methods. Every method's barrier is along the path that is lowest by ωB97M-V, which needn't be its own lowest. Rates are Eyring's, with no tunnelling or recrossing. The continuum is that of pure water at 25 °C at every temperature, which is a rough stand-in for a hot or concentrated bath, and its own entropy is counted in the energy. Bringing molecules together costs a gas's entropy here, so a barrier from the separate reactants probably grows too fast with temperature, by roughly 15 kJ/mol in 100 K, and these rates give no reliable activation energy."}, "known_errors": "These calculations missed their check against measurements, in every method. On 31 measured rates of molecules in water, ωB97M-V's barriers are 13 kJ/mol (17%) off on average, which is over a hundredfold in rate. It orders 49 of 53 clearly different pairs of molecules' rates rightly, but its differences are about as far off as the measured ones are large. Against 19 etch rates of Si, Ge and their compounds, each taken as one site's barrier, it's 27 kJ/mol (30%) off, and orders only 16 of 21 clear pairs rightly, so it doesn't predict selectivities. Its 22 activation energies are 30 kJ/mol (51%) too low on average. No molecule tested an oxidation, fluoride's attack on Si, or any bond of Si or Ge but Si–O, and nothing tested HfO₂, ZrO₂, a low-k film or any III–V compound but AlN. For metals, ωB97M-V's barriers are 15 kJ/mol (29%) too low on average for eight exchanges on dissolved Al and Ga. Against nine etch rates of metals' oxides they are 44 (54%) too low, and order only 8 of 14 clear pairs rightly. In our own tests, three new searches in place of the one, with an earlier and less thorough way of following them up, moved 102 barriers by 4 kJ/mol (6%) on average, 13 of them by over 10, and by at most 26. Converging and vibrating the structures again in a triple-zeta basis on every atom moved 21 smaller cases' barriers by 1.2 kJ/mol (1.4%) on average, and by at most 4. The forces leave out the grid's response. Adding it, on a finer grid, moved 34 structures' free energies by 0.3 kJ/mol on average (0.4% of a typical barrier), and by at most 3.", "separate_reactants": {"about": "The zero of every level is the cluster alone at 1 mol/L, and the etchant together with its waters at 1 mol/L, each in the continuum. That leaves out the coming together of Cl⁻ and H₃O⁺ from a dilute bath, whose free energy is +22 kJ/mol by ωB97M-V at 1 mol/L, from three waters round each. Its metal has taken up no more water there, so the other levels include any that it then binds.", "cluster": {"centre": "Ga2", "centre's_charge": 1.39, "centre's_neighbours": [{"atoms": "Ga2–O5", "group": "O(Sn), which leaves", "length_ang": 1.844, "bond_order": 0.67, "charge": -1.02, "hydrogen_bonds_accepted": 0}, {"atoms": "Ga2–O1", "group": "OH", "length_ang": 1.831, "bond_order": 0.7, "charge": -0.94, "hydrogen_bonds_accepted": 0, "angle_from_the_leaving_atom": 111}, {"atoms": "Ga2–O3", "group": "OH", "length_ang": 1.832, "bond_order": 0.7, "charge": -0.94, "hydrogen_bonds_accepted": 0, "angle_from_the_leaving_atom": 116}, {"atoms": "Ga2–O4", "group": "OH₂", "length_ang": 2.006, "bond_order": 0.39, "charge": -0.7, "hydrogen_bonds_accepted": 0, "angle_from_the_leaving_atom": 103}], "highest_filled_eV": -10.922, "lowest_empty_eV": -0.224}, "etchant_with_its_waters": {"molecules": "Cl⁻ + H₃O⁺ + 2 H₂O", "highest_filled_eV": -9.665}}, "mechanism": "binding first: the metal takes a new group, beside its waters or in place of one, and the bond breaks afterwards", "lowest_path_found": [{"point": "the reactants' complex", "molecules": "GaSnH₁₄O₁₀⁺ + Cl⁻", "free_energy_at_25_C_kJ_per_mol": {"ωB97M-V": -96.2, "PBE0-D3(BJ)": -77.8, "r²SCAN-D4": -97.5, "LC-ωPBE-D3(BJ)": -87.1, "ωB97M-V in C-PCM": -108.3}, "energy_without_thermal_terms_by_ωB97M-V_kJ_per_mol": -172.7, "centre": "Ga6", "centre's_charge": 1.35, "centre's_neighbours": [{"atoms": "Ga6–O5", "group": "OH(Sn), which leaves", "length_ang": 1.934, "bond_order": 0.47, "charge": -0.83, "hydrogen_bonds_accepted": 0}, {"atoms": "Ga6–O7", "group": "OH", "length_ang": 1.869, "bond_order": 0.6, "charge": -0.87, "hydrogen_bonds_accepted": 1, "angle_from_the_leaving_atom": 108}, {"atoms": "Ga6–O8", "group": "OH", "length_ang": 1.832, "bond_order": 0.73, "charge": -0.92, "hydrogen_bonds_accepted": 0, "angle_from_the_leaving_atom": 122}, {"atoms": "Ga6–O9", "group": "OH₂", "length_ang": 2.07, "bond_order": 0.35, "charge": -0.71, "hydrogen_bonds_accepted": 0, "angle_from_the_leaving_atom": 88}, {"atoms": "Ga6–O12", "group": "OH₂", "length_ang": 2.103, "bond_order": 0.34, "charge": -0.69, "hydrogen_bonds_accepted": 0, "angle_from_the_leaving_atom": 86}]}, {"point": "saddle 1", "what": "Between the two ends of its descents, Ga6–Cl10 forms and H14 moves from O1 to O7.", "unstable_mode_per_cm": "670i", "that_mode_mostly_changes": ["O1–H14", "O7–H14"], "free_energy_at_25_C_kJ_per_mol": {"ωB97M-V": -81.1, "PBE0-D3(BJ)": -70.6, "r²SCAN-D4": -87.2, "LC-ωPBE-D3(BJ)": -76.7, "ωB97M-V in C-PCM": -92.8}, "energy_without_thermal_terms_by_ωB97M-V_kJ_per_mol": -145.0, "centre": "Ga6", "centre's_charge": 1.37, "centre's_neighbours": [{"atoms": "Ga6–O5", "group": "OH(Sn), which leaves", "length_ang": 1.925, "bond_order": 0.47, "charge": -0.84, "hydrogen_bonds_accepted": 0}, {"atoms": "Ga6–O7", "group": "OH₂", "length_ang": 1.902, "bond_order": 0.52, "charge": -0.78, "hydrogen_bonds_accepted": 0, "angle_from_the_leaving_atom": 99}, {"atoms": "Ga6–O8", "group": "OH", "length_ang": 1.817, "bond_order": 0.75, "charge": -0.92, "hydrogen_bonds_accepted": 0, "angle_from_the_leaving_atom": 114}, {"atoms": "Ga6–O9", "group": "OH", "length_ang": 1.856, "bond_order": 0.62, "charge": -0.88, "hydrogen_bonds_accepted": 1, "angle_from_the_leaving_atom": 102}, {"atoms": "Ga6–Cl10", "group": "Cl", "length_ang": 3.437, "bond_order": 0.1, "charge": -0.74, "hydrogen_bonds_accepted": 2, "angle_from_the_leaving_atom": 62}], "other_changing_bonds": [{"atoms": "O1–H14", "length_ang": 1.212, "bond_order": 0.41}, {"atoms": "O7–H14", "length_ang": 1.207, "bond_order": 0.42}]}, {"point": "intermediate 1", "what": "an intermediate with the bond whole, and a new group other than water on the metal", "molecules": "GaSnH₁₀O₈Cl + 2 H₂O", "free_energy_at_25_C_kJ_per_mol": {"ωB97M-V": -105.8, "PBE0-D3(BJ)": -92.7, "r²SCAN-D4": -106.6, "LC-ωPBE-D3(BJ)": -99.4, "ωB97M-V in C-PCM": -117.8}, "energy_without_thermal_terms_by_ωB97M-V_kJ_per_mol": -182.5, "centre": "Ga6", "centre's_charge": 1.23, "centre's_neighbours": [{"atoms": "Ga6–O5", "group": "OH(Sn), which leaves", "length_ang": 1.918, "bond_order": 0.49, "charge": -0.84, "hydrogen_bonds_accepted": 0}, {"atoms": "Ga6–O8", "group": "OH", "length_ang": 1.86, "bond_order": 0.61, "charge": -0.85, "hydrogen_bonds_accepted": 2, "angle_from_the_leaving_atom": 102}, {"atoms": "Ga6–O9", "group": "OH", "length_ang": 1.85, "bond_order": 0.63, "charge": -0.89, "hydrogen_bonds_accepted": 1, "angle_from_the_leaving_atom": 101}, {"atoms": "Ga6–Cl10", "group": "Cl", "length_ang": 2.193, "bond_order": 0.88, "charge": -0.4, "hydrogen_bonds_accepted": 0, "angle_from_the_leaving_atom": 111}]}, {"point": "saddle 2", "what": "Between the two ends of its descents, Ga6–O5 breaks.", "unstable_mode_per_cm": "28i", "that_mode_mostly_changes": ["O5–Ga6"], "free_energy_at_25_C_kJ_per_mol": {"ωB97M-V": -83.2, "PBE0-D3(BJ)": -69.8, "r²SCAN-D4": -86.7, "LC-ωPBE-D3(BJ)": -79.4, "ωB97M-V in C-PCM": -97.8}, "energy_without_thermal_terms_by_ωB97M-V_kJ_per_mol": -150.8, "centre": "Ga6", "centre's_charge": 1.2, "centre's_neighbours": [{"atoms": "Ga6–O5", "group": "OH(Sn), which leaves", "length_ang": 2.923, "bond_order": 0.08, "charge": -0.86, "hydrogen_bonds_accepted": 1}, {"atoms": "Ga6–O7", "group": "OH", "length_ang": 1.876, "bond_order": 0.57, "charge": -0.85, "hydrogen_bonds_accepted": 1, "angle_from_the_leaving_atom": 76}, {"atoms": "Ga6–O8", "group": "OH", "length_ang": 1.84, "bond_order": 0.69, "charge": -0.94, "hydrogen_bonds_accepted": 0, "angle_from_the_leaving_atom": 73}, {"atoms": "Ga6–O9", "group": "OH", "length_ang": 1.876, "bond_order": 0.57, "charge": -0.85, "hydrogen_bonds_accepted": 1, "angle_from_the_leaving_atom": 75}, {"atoms": "Ga6–Cl10", "group": "Cl", "length_ang": 2.253, "bond_order": 0.78, "charge": -0.47, "hydrogen_bonds_accepted": 0, "angle_from_the_leaving_atom": 178}]}, {"point": "the products' complex", "molecules": "SnH₉O₆⁺ + GaH₃O₃Cl⁻ + H₂O", "free_energy_at_25_C_kJ_per_mol": {"ωB97M-V": -98.9, "PBE0-D3(BJ)": -89.7, "r²SCAN-D4": -102.8, "LC-ωPBE-D3(BJ)": -97.7, "ωB97M-V in C-PCM": -104.7}, "energy_without_thermal_terms_by_ωB97M-V_kJ_per_mol": -166.3, "centre": "Ga6", "centre's_charge": 1.23, "centre's_neighbours": [{"atoms": "Ga6–O5", "group": "OH₂(Sn), which leaves", "length_ang": 3.544, "bond_order": 0, "charge": -0.74, "hydrogen_bonds_accepted": 0}, {"atoms": "Ga6–O7", "group": "OH", "length_ang": 1.863, "bond_order": 0.6, "charge": -0.86, "hydrogen_bonds_accepted": 1}, {"atoms": "Ga6–O8", "group": "OH", "length_ang": 1.876, "bond_order": 0.57, "charge": -0.84, "hydrogen_bonds_accepted": 2}, {"atoms": "Ga6–O9", "group": "OH", "length_ang": 1.857, "bond_order": 0.62, "charge": -0.87, "hydrogen_bonds_accepted": 1}, {"atoms": "Ga6–Cl10", "group": "Cl", "length_ang": 2.212, "bond_order": 0.85, "charge": -0.42, "hydrogen_bonds_accepted": 0}], "imaginary_modes_counted_as_real_per_cm": ["21i"]}], "barrier": {"at_25_C_kJ_per_mol": {"ωB97M-V": 22.5, "PBE0-D3(BJ)": 23.0, "r²SCAN-D4": 19.9, "LC-ωPBE-D3(BJ)": 20.1, "ωB97M-V in C-PCM": 20.0}, "range_over_the_methods_kJ_per_mol": 3.1, "that_range_as_percent_of_ωB97M-V's_barrier": 14, "by_ωB97M-V_it_runs": "from intermediate 1 to saddle 2", "its_parts_by_ωB97M-V_kJ_per_mol": {"energy_in_a_vacuum": 80.7, "the_continuum": -48.9, "zero_point_energy": -9.2, "thermal_enthalpy": -0.4, "minus_T_times_entropy": 0.4}, "the_same_rise_by_the_structures'_B3LYP-D4_kJ_per_mol": 28.6, "the_same_rise_in_repeats_kJ_per_mol": {"ωB97M-V/def2-QZVPPD": 23.5, "ωB97M-V by Psi4": 21.7}}, "rates": [{"celsius": 25, "barrier_by_ωB97M-V_kJ_per_mol": 22.5, "log10_of_the_rate_per_second_with_1_mol_per_L_of_etchant_with_its_parts_together": {"ωB97M-V": 8.8, "PBE0-D3(BJ)": 8.8, "r²SCAN-D4": 9.3, "LC-ωPBE-D3(BJ)": 9.3, "ωB97M-V in C-PCM": 9.3}}, {"celsius": 80, "barrier_by_ωB97M-V_kJ_per_mol": 22.7, "log10_of_the_rate_per_second_with_1_mol_per_L_of_etchant_with_its_parts_together": {"ωB97M-V": 9.5, "PBE0-D3(BJ)": 9.4, "r²SCAN-D4": 9.9, "LC-ωPBE-D3(BJ)": 9.9, "ωB97M-V in C-PCM": 9.9}}], "net_reaction": {"about": "That bond's reaction with the neutral reagent, between separate molecules in the continuum with no explicit water, each at 1 mol/L but for water, which is pure. Against eight measured equilibria, ωB97M-V's net reactions are 28 kJ/mol (109%) too favourable for the four in which HF replaces a borate's OH, and 6 (47%) off on average for the rest.", "smiles": "Cl + [OH][Ga]([OH])(<-[OH2])[O][Sn]([OH])([OH])[OH] >> [OH][Ga]([OH])(<-[OH2])[Cl] + [OH][Sn]([OH])([OH])[OH]", "free_energy_at_25_C_kJ_per_mol": {"ωB97M-V": -66.6, "PBE0-D3(BJ)": -67.7, "r²SCAN-D4": -63.1, "LC-ωPBE-D3(BJ)": -64.0, "CCSD(T)": -63.8, "ωB97M-V in C-PCM": -58.8}, "energy_without_thermal_terms_by_ωB97M-V_kJ_per_mol": -49.9}, "starts_in_the_search": 12137, "doubts": ["Some of these results are doubtful; see the notes after them."], "series": ["Ga(OH)₂(H₂O) bound to a metal through O, in which what changes is the group that leaves", "Ga(OH)₂(H₂O)–OSn(OH)₃ with each etchant"], "structures_ang": {"the separate cluster": ["O -2.381 1.336 1.273", "Ga -0.571 1.055 1.256", "O 0.352 1.972 2.545", "O -0.323 -0.885 1.705", "O 0.093 1.187 -0.459", "Sn 0.499 -0.240 -1.719", "O -0.702 -0.440 -3.279", "O 2.225 -0.021 -2.659", "O 0.503 -1.881 -0.553", "H -2.714 1.474 2.173", "H 1.310 1.914 2.405", "H 0.316 -1.042 2.421", "H -0.012 -1.418 0.903", "H -1.635 -0.501 -3.011", "H 2.954 0.146 -2.037", "H 0.086 -2.656 -0.966"], "the reactants' complex": ["O 0.324 3.281 -0.173", "Sn -0.748 1.590 0.045", "O -0.731 1.376 -2.194", "O -2.560 2.459 -0.055", "O 0.983 0.362 -0.175", "Ga 1.273 -1.364 0.648", "O -0.396 -2.091 1.072", "O 2.951 -2.043 0.924", "O 1.332 -0.412 2.485", "Cl -1.442 -1.494 -2.891", "O -0.545 1.330 2.058", "O 1.142 -2.152 -1.297", "O -1.861 -0.301 -0.040", "H -1.331 1.999 -2.640", "H -0.955 0.467 -2.548", "H -2.471 3.425 -0.037", "H -0.536 -2.129 2.030", "H 3.295 -2.494 0.139", "H 0.613 0.303 2.461", "H 1.353 0.413 -1.071", "H -1.370 -1.043 0.476", "H 1.270 3.084 -0.263", "H -1.393 1.139 2.488", "H 1.265 -3.115 -1.349", "H 0.305 -1.956 -1.799", "H -1.937 -0.675 -0.955", "H 2.172 0.042 2.660"], "saddle 1": ["O -1.290 -1.203 -1.842", "Sn -0.697 0.716 -1.230", "O -1.524 0.243 0.765", "O -2.414 1.637 -1.702", "O 1.048 -0.200 -0.466", "Ga 1.078 -1.978 0.272", "O 0.261 -2.920 -1.165", "O 2.746 -2.574 0.678", "O -0.272 -1.875 1.541", "Cl 2.667 0.531 2.003", "O 0.172 1.218 -2.963", "O -0.040 2.001 2.270", "O 0.093 2.548 -0.283", "H -0.550 -2.125 -1.571", "H -1.147 -0.644 1.108", "H -3.086 1.496 -1.017", "H 0.862 -3.166 -1.887", "H 3.173 -1.896 1.231", "H -1.225 0.898 1.442", "H 1.569 0.352 0.173", "H 0.055 2.534 0.723", "H -2.197 -1.433 -1.581", "H 1.119 1.012 -2.948", "H -0.121 2.633 3.001", "H 0.836 1.548 2.374", "H -0.362 3.356 -0.578", "H -0.752 -2.710 1.653"], "intermediate 1": ["O -1.476 -0.263 0.495", "Sn -0.238 1.555 0.259", "O -1.405 1.891 -1.381", "O 1.095 0.406 -1.050", "O 0.899 0.561 1.808", "Ga 1.672 -1.190 1.680", "O 0.064 -1.890 -1.837", "O 0.276 -2.184 0.956", "O 2.905 -0.934 0.325", "Cl 2.425 -1.861 3.628", "O -1.340 2.486 1.668", "O -2.392 -0.508 -2.022", "O 1.038 3.111 0.146", "H -0.921 -1.070 0.726", "H -0.942 2.455 -2.021", "H 0.669 -0.416 -1.456", "H -0.867 -1.635 -2.000", "H 0.033 -2.972 1.465", "H 1.924 0.042 -0.611", "H 0.542 0.792 2.682", "H 1.756 2.931 -0.480", "H -1.960 -0.489 -0.343", "H -2.109 1.951 1.917", "H -3.327 -0.531 -2.274", "H -2.118 0.448 -2.010", "H 0.088 -2.196 -0.903", "H 3.710 -0.491 0.634"], "saddle 2": ["O 0.022 -1.901 -2.213", "Sn -0.907 -1.273 -0.290", "O -2.737 -1.519 -1.091", "O -0.618 -3.087 0.548", "O 0.934 -0.618 0.259", "Ga 1.194 2.009 1.513", "O 0.450 2.385 -0.167", "O 2.885 1.291 1.406", "O -0.011 1.078 2.609", "Cl 1.474 4.003 2.525", "O -1.716 -0.390 1.516", "O 2.230 -0.453 -2.109", "O -1.019 0.673 -1.232", "H -0.552 -1.790 -2.990", "H -3.083 -2.405 -0.897", "H -1.431 -3.617 0.540", "H 0.049 3.266 -0.201", "H 2.844 0.484 0.871", "H -1.035 0.259 1.991", "H 1.347 -1.261 0.856", "H -0.429 1.419 -0.780", "H 0.865 -1.378 -2.386", "H -2.549 0.095 1.392", "H 2.160 0.439 -2.482", "H 1.931 -0.367 -1.167", "H -1.921 1.021 -1.326", "H -0.381 1.639 3.307"], "the products' complex": ["O -1.353 -0.976 -0.108", "Sn -0.579 0.080 -1.882", "O 0.221 1.269 -3.304", "O -2.499 0.241 -2.487", "O 1.340 -0.088 -0.912", "Ga 0.516 0.722 2.438", "O -0.887 1.814 1.880", "O 0.075 -1.060 2.050", "O 1.842 1.246 1.249", "Cl 1.053 0.970 4.569", "O -0.221 -1.699 -2.766", "O 1.757 -2.362 0.366", "O -0.876 1.878 -0.663", "H -2.256 -0.710 0.132", "H 1.190 1.231 -3.285", "H -2.875 1.094 -2.219", "H -1.748 1.547 2.237", "H -0.371 -1.524 2.774", "H 1.535 0.518 -0.115", "H 1.522 -1.013 -0.561", "H -0.266 2.598 -0.896", "H -0.811 -1.018 0.756", "H -0.597 -2.427 -2.247", "H 1.293 -3.134 0.005", "H 1.171 -2.022 1.089", "H -0.908 1.830 0.370", "H 2.733 0.991 1.532"]}, "notes_on_the_results": {"doubts": ["For saddle 2: the surface is so flat that the vibrations don't confirm it as a saddle."]}, "run_times": ["search by a learned potential (OrbMol-v2) plus a model of solvation (27 atoms): 666 s on 32 vCPUs (AMD EPYC).", "convergence of saddles, with the descents to their ends, by B3LYP-D4 in C-PCM water, in PySCF, 2 runs (27 atoms): 794 to 1,062 s each on 16 vCPUs (AMD EPYC, Intel Xeon).", "relaxation of the lowest candidates by B3LYP-D4 in C-PCM water, in PySCF, 3 runs (27 atoms): 456 to 754 s each on 16 vCPUs (AMD EPYC).", "search by a learned potential (OrbMol-v2) plus a model of solvation, 6 runs (11 to 27 atoms): 124 to 1,281 s each on 16 vCPUs (AMD EPYC, Intel Xeon).", "vibrations by B3LYP-D4 in C-PCM water, in PySCF, 5 runs (27 atoms): 746 to 1,004 s each on 32 vCPUs (AMD EPYC, Intel Xeon).", "def2-TZVPD single points in PySCF, in four functionals in SMD water, and in ωB97M-V also in C-PCM and a vacuum, 5 runs (27 atoms): 789 to 1,122 s each on 8 vCPUs (AMD EPYC, Intel Xeon).", "relaxation of the lowest candidates by B3LYP-D4 in C-PCM water, in PySCF (16 atoms): 330 s on 8 vCPUs (AMD EPYC).", "vibrations by B3LYP-D4 in C-PCM water, in PySCF (16 atoms): 358 s on 16 vCPUs (Intel Xeon).", "relaxation of the lowest candidates by B3LYP-D4 in C-PCM water, in PySCF, 4 runs (2 to 11 atoms): 16 to 324 s each on 4 vCPUs (AMD EPYC).", "vibrations by B3LYP-D4 in C-PCM water, in PySCF, 4 runs (2 to 11 atoms): 7 to 170 s each on 4 vCPUs (AMD EPYC, Intel Xeon).", "search by a learned potential (OrbMol-v2) plus a model of solvation, 3 runs (2 to 9 atoms): 9 to 285 s each on 4 vCPUs (AMD EPYC).", "ωB97M-V/def2-QZVPPD single point in SMD water, in PySCF, 5 runs (27 atoms): 424 to 486 s each on 16 vCPUs (AMD EPYC).", "def2-TZVPD single points in PySCF, in four functionals in SMD water, and in ωB97M-V also in C-PCM and a vacuum, 5 runs (2 to 16 atoms): 9 to 539 s each on 4 vCPUs (AMD EPYC).", "ωB97M-V/def2-QZVPPD single point in SMD water, in PySCF (16 atoms): 103 s on 8 vCPUs (AMD EPYC).", "ωB97M-V/def2-QZVPPD single point in SMD water, in PySCF (11 atoms): 63 s on 4 vCPUs (Intel Xeon)."]}